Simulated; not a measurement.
{"formula": "SrSiP2", "space_group": "I-42d", "property": "electric field gradients and quadrupole couplings", "method": {"name": "r²SCAN", "program": "dft", "known_error": "In our tests on 74 crystals, 83 quadrupole couplings of various elements lay typically 10% from the measured ones, and within 25% four times in five, though small ones can be far off."}, "notes": ["The gradients are for atoms at rest. Vzz is the tensor's principal value of largest size. A coupling is the size of eQVzz/h, for the isotope's tabulated quadrupole moment Q (Stone, IAEA, INDC(NDS)-0833, 2021).", "The remaining notes are on the crystal's structure and ground state.", "The gap in r²SCAN is typically 20 to 30% too narrow, by our tests."], "values": {"sites": {"Sr": {"Vzz_1e21_V_per_m2": 5.35, "asymmetry": 0.0, "Vzz_axis": "along c", "isotope": "87Sr", "quadrupole_coupling_size_MHz": 39.4, "highest_NQR_line_MHz": 6.57}, "Si": {"Vzz_1e21_V_per_m2": 2.57, "asymmetry": 0.0}, "P": {"Vzz_1e21_V_per_m2": 5.78, "asymmetry": 0.53}}}, "structure": {"cell": {"a": 6.85, "c": 7.84}, "sites": [["Sr", "4a", 0, 0, 0], ["Si", "4b", 0, 0, 0.5], ["P", "8d", 0.3424, 0.25, 0.125]], "relaxed_in": "r²SCAN", "starting_structure": "a calculated one from the Alexandria database"}, "ground_state": {"method": "r²SCAN", "program": "dft", "energy_above_hull_meV_per_atom": 15, "magnetic_order": "none"}, "notes_on_the_results": {"notes": ["The remaining notes are on the crystal's structure and ground state.", "The crystal lies 15 meV per atom above another structure of this formula, one from Alexandria in space group C2/c."]}, "run_times": {"this_property": ["r²SCAN single point with electric field gradients (8 atoms, 192 k-points): 7 s on 4 vCPUs (AMD EPYC)."]}}